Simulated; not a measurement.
{"formula": "TlMnRuO6", "space_group": "P312", "property": "magnetic ground state among collinear orders", "method": {"name": "r²SCAN", "program": "dft", "known_error": "On insulators without a U in our tests, it told rightly whether a magnet has a net moment or is an antiferromagnet in 124 of 135, missed measured ordered moments by 0.4 μB on average, and gave an order to 9 of 22 that really have none. Its competing phases and elements may have used any of our builds. Put on one zero, their energies agreed within 0.13 meV per atom in nine of ten, but about one magnetic run in fifty ended in another state."}, "notes": ["The moments are spins alone, and a site's is that within a sphere whose radius is about 0.4 of its atom's shortest bond. That holds only a third to three quarters of a 4d or 5d ion's spin.", "The values with spin–orbit coupling rest on a further run, with no atom moved and the spins started along c. All the others leave it out.", "The magnetic orders were compared without spin–orbit coupling, which is strong on Ru, and can change which is lowest."], "caution": "Some of these results are doubtful; see the notes after them.", "values": {"magnetic_order": "antiferromagnetic", "kind_of_order_is_decided_in_this_method": true, "net_moment_μB_per_formula_unit": 0.0, "site_moments_μB": {"Mn": [2.45, -2.45], "Ru": [1.45, -1.45], "O": [0.1, -0.1]}, "with_spin_orbit": {"sizes_of_spin_moments_μB": {"Mn": 2.45, "Ru": 1.45}}, "without_it_on_the_same_k_points": {"sizes_of_spin_moments_μB": {"Mn": 2.45, "Ru": 1.45}}, "list_of_orders": [{"order": "the ground state's order (spins opposed in 1/3 of the Mn–Ru pairs at 2.91 Å and all of the Mn–Mn pairs at 4.73 Å)", "energy_meV_per_magnetic_atom": -45}, {"order": "spins opposed in 1/3 of the Mn–Ru pairs at 2.91 Å and none of the Mn–Mn pairs at 4.73 Å", "energy_meV_per_magnetic_atom": -42}, {"order": "spins opposed in 2/3 of the Mn–Ru pairs at 2.91 Å and all of the Mn–Mn pairs at 4.73 Å", "energy_meV_per_magnetic_atom": -29}, {"order": "spins opposed in all of the Mn–Ru pairs at 2.91 Å and all of the Mn–Mn pairs at 4.73 Å", "energy_meV_per_magnetic_atom": -12.8}, {"order": "Mn opposed to Ru (spins opposed in all of the Mn–Ru pairs at 2.91 Å and none of the Mn–Mn pairs at 4.73 Å)", "energy_meV_per_magnetic_atom": -6.8}, {"order": "parallel spins", "energy_meV_per_magnetic_atom": 0}]}, "structure": {"cell": {"a": 5.04, "c": 4.729}, "sites": [["Tl", "1a", 0, 0, 0], ["Mn", "1d", "1/3", "2/3", 0.5], ["Ru", "1f", "2/3", "1/3", 0.5], ["O", "6l", 0.0074, 0.3721, 0.2786]], "relaxed_in": "r²SCAN", "starting_structure": "a calculated one from the Alexandria database"}, "ground_state": {"method": "r²SCAN", "program": "dft", "energy_above_hull_meV_per_atom": 0}, "notes_on_the_results": {"notes": ["By their coarse meshes of k-points, the list's energies can be several meV off.", "Spins are opposed in 1/3 of the Mn–Ru pairs at 2.91 Å. The spins form (101) layers 1.1 to 2.1 Å apart, two up and two down.", "This is the lowest state found from 14 collinear starts. The list's distances and energies, per Mn or Ru atom, are from rougher runs with fewer k-points, on the structure relaxed from parallel spins. With the two compared states relaxed and with the full k-points, this state lies 50 meV per Mn or Ru atom below parallel spins. The list leaves out further states, from −29 up.", "In its magnetic order, a distortion shifts atoms by up to 0.01 Å, which is averaged out in the structure that is given.", "Without a U, the gap in r²SCAN of a compound with moments on an open d shell can be several times too narrow."]}}